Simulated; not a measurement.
{"formula": "Ti3Rh2Pt", "space_group": "P4/mmm", "property": "relaxed structure and formation energy", "method": {"name": "r²SCAN", "program": "dft", "known_error": "On alloys and other crystals with few anions or none in our tests, it missed measured formation enthalpies by 0.05 eV per atom and volumes by 1.5% on average. Its competing phases and elements may have used any of our builds. Put on one zero, their energies agreed within 0.13 meV per atom in nine of ten, but about one magnetic run in fifty ended in another state."}, "notes": ["A learned potential took the relaxation's first steps, and DFT finished it. No distortion of lower symmetry was looked for, except any that an order of spins or orbitals brings, so the crystal may be unstable against one.", "The values with spin–orbit coupling rest on a further run, with no atom moved and the spins started along c. All the others leave it out.", "The hull is built from a list of measured and predicted phases of these elements, in the same method. Most of those were relaxed by a learned potential and then loosely by DFT, which in a few left the potential's cell as it was.", "In our tests the cohesive energies of 22 transition metals missed by 0.4 eV per atom on average, and a compound carries its elements' errors in proportion.", "The states at the Fermi level are averaged over about 0.1 eV.", "A label such as Ti1 counts that element's sites, in the structure's order.", "The formation energy is relative to ω-Ti (lower in r²SCAN than its usual form), fcc Rh and fcc Pt.", "Our list of phases has no other structure of this formula, so none was compared.", "r²SCAN can give a metal moments that are too large, or that the real one lacks, and can choose the wrong order."], "caution": "Some of these results are doubtful; see the notes after them.", "values": {"formation_energy_eV_per_atom": -0.843, "energy_above_hull_meV_per_atom": 35, "cohesive_energy_eV_per_atom": 5.95, "band_gap_eV": 0.0, "states_at_fermi_level_per_eV_per_atom": 0.89, "unenhanced_sommerfeld_coefficient_mJ_per_K2_per_mol_of_atoms": 2.1, "density_g_per_cm3": 10.04, "volume_Å3_per_atom": 15.0, "magnetic_order": "antiferromagnetic", "kind_of_order_is_decided_in_this_method": false, "net_moment_μB_per_formula_unit": 0.0, "formation_energy_with_spin_orbit_eV_per_atom": -0.838, "band_gap_with_spin_orbit_eV": 0.0, "states_at_fermi_level_with_spin_orbit_per_eV_per_atom": 0.9, "dimensions_of_bonding": 3, "is_polar": false, "nearest_neighbours_Å": {"Ti–Rh": 2.63, "Ti–Pt": 2.79}, "neighbours": {"Ti1": "8 Rh at 2.63 Å and 4 Ti at 2.90 Å [cuboctahedron]", "Ti2": "4 Rh at 2.74 Å, 4 Pt at 2.79 Å and 4 Ti at 2.90 Å [cuboctahedron]", "Rh": "8 Ti (4 at 2.63 and 4 at 2.74 Å) and 4 Rh at 2.90 Å", "Pt": "8 Ti at 2.79 Å and 4 Pt at 2.90 Å [cuboctahedron]"}, "shortest_distances_of_other_pairs_Å": {"Rh–Pt": 3.71}, "lowest_mixture_of_other_formulas": [{"formula": "TiRh", "space_group": "Cmcm", "share_of_atoms": 0.667, "formation_energy_eV_per_atom": -0.814, "structure_is_by_analogy": true}, {"formula": "TiPt", "space_group": "P2_1/m", "share_of_atoms": 0.333, "formation_energy_eV_per_atom": -1.005, "structure_is_by_analogy": true}], "energy_above_that_mixture_meV_per_atom": 35}, "structure": {"cell": {"a": 2.902, "c": 10.692}, "sites": [["Ti", "1a", 0, 0, 0], ["Ti", "2g", 0, 0, 0.3232], ["Rh", "2h", 0.5, 0.5, 0.1535], ["Pt", "1d", 0.5, 0.5, 0.5]], "relaxed_in": "r²SCAN", "before_relaxation": {"source": "a calculated one from the Alexandria database", "space_group": "P4/mmm", "cell": {"a": 2.911, "c": 10.78}, "sites": [["Ti", "1a", 0, 0, 0], ["Ti", "2g", 0, 0, 0.3237], ["Rh", "2h", 0.5, 0.5, 0.1575], ["Pt", "1d", 0.5, 0.5, 0.5]]}}, "notes_on_the_results": {"notes": ["The magnetic order is undecided, since the lowest states are too close to rank with confidence."]}, "run_times": {"relaxation_and_ground_state": ["The learned potential PET-MAD, first guess at the structure, which DFT may not use (6 atoms): 9 s on 4 vCPUs (AMD EPYC).", "r²SCAN single point, 9 runs: from 6 s (6 atoms, 484 k-points, spin-polarised, light settings) to 29 s (12 atoms, 242 k-points, spin-polarised, light settings) on 4 vCPUs, summing to 2.4 min.", "r²SCAN single point, 6 runs (spin-polarised): from 13 s (12 atoms, 256 k-points, light settings) to 25 s (24 atoms, 128 k-points, light settings) on 16 vCPUs (AMD EPYC), summing to 1.7 min.", "r²SCAN relaxation, 4 runs (spin-polarised): from 10 s (6 atoms, 400 k-points, 6 steps) to 25 s (12 atoms, 576 k-points, 4 steps) on 16 vCPUs (AMD EPYC), summing to 62 s.", "r²SCAN single point, 4 runs (12 atoms, 256 k-points, spin-polarised, light settings): 45 to 47 s each on 4 vCPUs (AMD EPYC), summing to 3.1 min.", "r²SCAN single point with band energies (12 atoms, 576 k-points, bands at 147 k-points, spin-polarised): 30 s on 16 vCPUs (AMD EPYC).", "r²SCAN single point with density of states (12 atoms, 98 k-points, 784-point k-mesh for the density of states, spin-polarised): 14 s on 16 vCPUs (AMD EPYC).", "r²SCAN+SOC single point with density of states (12 atoms, 98 k-points, 784-point k-mesh for the density of states): 35 s on 16 vCPUs (AMD EPYC).", "Together these used 87 vCPU-minutes."]}}